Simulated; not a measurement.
{"formula": "Ag6SeSCl2", "space_group": "P1", "property": "orbital make-up of the electronic states", "method": {"name": "r²SCAN, with Löwdin's projections of the states", "program": "our DFT code", "known_error": "In our tests on 61 crystals, our DFT code and VASP agreed within 0.05 eV on a centre and 1 point on a share nine times in ten, but another choice of orbitals often changes a share by 10 to 60% of itself, and typically moves a centre by 0.1 eV, or by 0.3 for an early metal's d and 0.7 for a metal's p."}, "notes": ["Our DFT code projects the states on free atoms' orbitals, made orthogonal by Löwdin's method, and our own script averages over energy, so counts and shares are approximate.", "A shell's centre is the mean energy of the middle 80% of its filled states, over all its element's atoms, and its marks are the means around their 10% and 90% points. Its count includes its share of the bonds, so a formally empty shell has one too.", "Energies are from the valence-band top, and states are counted down to −12 eV, or −17 for Se 4p, S 3p and Cl 3p. A shell may have gaps between its marks, so its centre is a mean and needn't be a level. Weight in a distant band can pull a mark far out, and the centre too.", "The shares of the highest filled and the lowest empty state are means over any states that are degenerate with them. Those within 0.3 eV can differ, since a flatter band nearby can outweigh that state.", "These states are calculated without spin–orbit coupling, which would split Se 4p.", "The remaining notes are on the crystal's structure and ground state.", "r²SCAN puts Cu's and Ag's filled d levels too high, so such a compound's gap is typically 0.6 to 1.1 eV too narrow, and can close."], "caution": "Some of these results are doubtful; see the notes after them.", "values": {"filled_shells": {"Ag 4d": {"electrons_per_atom": 9.8, "centre_eV": -3.23, "lower_mark_eV": -4.6, "upper_mark_eV": -1.8}, "Se 4p": {"electrons_per_atom": 4.8, "centre_eV": -2.62, "lower_mark_eV": -5.2, "upper_mark_eV": -0.4}, "S 3p": {"electrons_per_atom": 4.9, "centre_eV": -3.11, "lower_mark_eV": -5.5, "upper_mark_eV": -0.5}, "Cl 3p": {"electrons_per_atom": 5.6, "centre_eV": -3.27, "lower_mark_eV": -4.8, "upper_mark_eV": -1.0}}, "shares_within_0.3_eV_of_the_valence_band_top_percent": {"Ag 4d": 36, "Se 4p": 22, "S 3p": 18, "Cl 3p": 15, "the rest": 9}, "shares_within_0.3_eV_of_the_conduction_band_bottom_percent": {"Ag 4d": 14, "Se 4p": 8, "S 3p": 6, "Cl 3p": 4, "the rest": 68}, "shares_of_the_highest_filled_state_percent": {"Ag 4d": 35, "Se 4p": 25, "S 3p": 16, "Cl 3p": 16, "the rest": 8}, "shares_of_the_lowest_empty_state_percent": {"Ag 4d": 15, "Se 4p": 7, "S 3p": 4, "Cl 3p": 2, "the rest": 72}}, "structure": {"cell": {"a": 6.557, "b": 6.599, "c": 6.759, "alpha": 64.02, "beta": 60.9, "gamma": 60.89}, "sites": [["Ag", "1a", 0, 0, 0], ["Ag", "1a", -0.0041, 0.4703, 0.5655], ["Ag", "1a", 0.4055, 0.491, 0.0571], ["Ag", "1a", 0.5067, 0.6518, 0.5482], ["Ag", "1a", 0.5366, 0.9057, 0.876], ["Ag", "1a", 0.8885, 0.2427, 0.3445], ["Se", "1a", 0.212, 0.7883, 0.3096], ["S", "1a", 0.7095, 0.2337, 0.7813], ["Cl", "1a", 0.4797, 0.0869, 0.4593], ["Cl", "1a", 0.975, 0.5627, 0.9581]], "relaxed_in": "r²SCAN", "starting_structure": "a calculated one from the Alexandria database"}, "ground_state": {"method": "r²SCAN", "program": "our DFT code", "energy_above_hull_meV_per_atom": 20, "magnetic_order": "none"}, "notes_on_the_results": {"notes": ["The rest of the states lies in shells that aren't named, such as most elements' outer s, or in no orbital, as between the atoms. At the conduction-band bottom it is so large that the named shells are a poor description. Most metals' empty p shells aren't projected on, so their neighbours' counts and shares take in part of that weight."]}, "run_times": {"this_property": ["Our DFT code, r²SCAN single point with density of states (10 atoms, 180 k-points, 1,200-point k-mesh for the density of states): 3.8 min on 16 vCPUs (Intel Xeon)."]}}